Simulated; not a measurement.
{"formula": "ZrSiAs", "space_group": "Pnma", "property": "electric field gradients and quadrupole couplings", "method": {"name": "r²SCAN", "program": "dft", "known_error": "In our tests on 74 crystals, 83 quadrupole couplings of various elements lay typically 10% from the measured ones, and within 25% four times in five, though small ones can be far off."}, "notes": ["The gradients are for atoms at rest. Vzz is the tensor's principal value of largest size. A coupling is the size of eQVzz/h, for the isotope's tabulated quadrupole moment Q (Stone, IAEA, INDC(NDS)-0833, 2021)."], "caution": "Some of these results are doubtful; see the notes after them.", "values": {"sites": {"Zr": {"Vzz_1e21_V_per_m2": 3.53, "asymmetry": 0.87, "isotope": "91Zr", "quadrupole_coupling_size_MHz": 15.0, "highest_NQR_line_MHz": 4.06}, "Si": {"Vzz_1e21_V_per_m2": -6.15, "asymmetry": 0.15}, "As": {"Vzz_1e21_V_per_m2": -9.62, "asymmetry": 0.82, "Vzz_axis": "at 89° to its shortest bond (to Si)", "isotope": "75As", "quadrupole_coupling_size_MHz": 72.4, "highest_NQR_line_MHz": 40.0}}}, "structure": {"cell": {"a": 6.49, "b": 3.588, "c": 9.357}, "sites": [["Zr", "4c", 0.2211, 0.25, 0.159], ["Si", "4c", 0.1152, 0.25, 0.4586], ["As", "4c", 0.1222, 0.25, 0.8561]], "relaxed_in": "r²SCAN", "starting_structure": "a calculated one from the Alexandria database"}, "ground_state": {"method": "r²SCAN", "program": "dft", "energy_above_hull_meV_per_atom": 91, "magnetic_order": "none"}, "notes_on_the_results": {"notes": ["By Löwdin's projections, As's p orbital along the axis of Vzz holds 1.33 electrons, and the two across it 1.18 each on average. These counts move charge from anions to cations, so they compare only between sites with like neighbours, and to about 0.03 electron. In our tests an imbalance of under 0.2 electron followed the gradient poorly.", "At Zr and Si, a coarser mesh of k-points may change the gradient by up to a quarter, or by 0.04 × 10²¹ V/m² where it is small.", "Where the asymmetry is near 1, Vzz's sign and axis say little.", "The remaining notes are on the crystal's structure and ground state.", "Another structure of this formula, one from Alexandria in space group P4/nmm, lies 26 meV per atom below the crystal."]}, "run_times": {"this_property": ["r²SCAN single point with electric field gradients (12 atoms, 840 k-points): 13 s on 16 vCPUs (AMD EPYC).", "r²SCAN single point with electric field gradients (12 atoms, 396 k-points): 23 s on 4 vCPUs (AMD EPYC).", "r²SCAN single point (12 atoms, 400 k-points): 38 s on 4 vCPUs (AMD EPYC).", "Together these used 7.5 vCPU-minutes."]}}